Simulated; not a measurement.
{"formula": "ZnMn3O7·3H2O", "space_group": "R-3", "property": "electric field gradients and quadrupole couplings", "method": {"name": "r²SCAN+U+rVV10 (U = 1.7 eV on Mn)", "program": "dft", "known_error": "In our tests on 74 crystals, none a known magnet or with a U, 83 quadrupole couplings lay typically 10% from the measured ones, but small ones can be far off, and in four salts with nearly degenerate d orbitals Fe's Mössbauer splittings were mostly 1.6 to 3 times too large."}, "notes": ["The gradients are for atoms at rest. Vzz is the tensor's principal value of largest size. A coupling is the size of eQVzz/h, for the isotope's tabulated quadrupole moment Q (Stone, IAEA, INDC(NDS)-0833, 2021). A site's number counts its element's sites in the structure's order.", "The gradients are those of the magnetic state, whose order, uneven filling of the orbitals or slight distortion can give a site a gradient or an asymmetry that the structure's symmetry forbids. Where it makes a site's atoms differ, the largest is given. An NQR line leaves out the hyperfine field of that order, which would split it.", "Our tests had no ²H. Where water or a CH₃, NH₃ or NH₄ group turns, a measured coupling is an average, and can be far smaller.", "The remaining notes are on the crystal's structure and ground state.", "In our tests on oxides, the gap in r²SCAN with a U missed measured ones by 0.5 eV on average, and was about as often too wide as too narrow.", "r²SCAN+U+rVV10 can choose the wrong magnetic order, or give one to a crystal that really has none."], "caution": "The crystal's structure or ground state is in some doubt; see the notes after the results.", "values": {"sites": {"Zn": {"Vzz_1e21_V_per_m2": 0.27, "asymmetry": 0.0, "isotope": "67Zn", "quadrupole_coupling_size_MHz": 0.806, "highest_NQR_line_MHz": 0.242}, "Mn": {"Vzz_1e21_V_per_m2": 1.77, "asymmetry": 0.69, "Vzz_axis": "at 64° to its shortest bond (to O)", "isotope": "55Mn", "quadrupole_coupling_size_MHz": 14.1, "highest_NQR_line_MHz": 3.93}, "O1": {"Vzz_1e21_V_per_m2": -3.35, "asymmetry": 0.0, "isotope": "17O", "quadrupole_coupling_size_MHz": 2.08, "highest_NQR_line_MHz": 0.623}, "O2": {"Vzz_1e21_V_per_m2": -3.16, "asymmetry": 0.07, "isotope": "17O", "quadrupole_coupling_size_MHz": 1.96, "highest_NQR_line_MHz": 0.586}, "O3": {"Vzz_1e21_V_per_m2": -8.17, "asymmetry": 0.14, "isotope": "17O", "quadrupole_coupling_size_MHz": 5.06, "highest_NQR_line_MHz": 1.51}, "O4": {"Vzz_1e21_V_per_m2": -13.1, "asymmetry": 0.74, "isotope": "17O", "quadrupole_coupling_size_MHz": 8.1, "highest_NQR_line_MHz": 2.23}, "H1": {"Vzz_1e21_V_per_m2": 3.62, "asymmetry": 0.08, "isotope": "2H", "quadrupole_coupling_size_MHz": 0.25, "highest_NQR_line_MHz": 0.193}, "H2": {"Vzz_1e21_V_per_m2": 3.58, "asymmetry": 0.1, "isotope": "2H", "quadrupole_coupling_size_MHz": 0.248, "highest_NQR_line_MHz": 0.192}}}, "structure": {"cell": {"a": 7.527, "c": 20.405}, "sites": [["Zn", "6c", 0, 0, 0.1015], ["Mn", "18f", 0.0514, 0.2435, 0.666], ["O", "6c", 0, 0, 0.2871], ["O", "18f", 0.0445, 0.2389, 0.3812], ["O", "18f", 0.0544, 0.2595, 0.9488], ["O", "18f", 0.0647, 0.2493, 0.1649], ["H", "18f", 0.0221, 0.7121, 0.5215], ["H", "18f", 0.0032, 0.7739, 0.7925]], "relaxed_in": "r²SCAN+U+rVV10 (U = 1.7 eV on Mn)", "starting_structure": "a measured one from the Crystallography Open Database"}, "ground_state": {"method": "r²SCAN+U+rVV10", "program": "dft", "energy_above_hull_meV_per_atom": 0, "magnetic_order": "ferromagnetic", "kind_of_order_is_decided_in_this_method": false}, "notes_on_the_results": {"notes": ["By Löwdin's projections, Mn's d orbitals hold 4.98 electrons, and dxy + dx²−y² − (dxz + dyz)/2 − dz² is +0.01, with z along the axis of Vzz. These counts move charge from anions to cations, so they compare only between sites with like neighbours, and to about 0.03 electron. A positive imbalance makes Vzz more positive, but uneven p orbitals, which aren't counted, often outweigh it.", "The remaining notes are on the crystal's structure and ground state.", "The magnetic order is undecided, since the lowest states are too close to rank with confidence.", "The gap depends on the order: in r²SCAN+U+rVV10 and on the same k-points, another state, with opposed spins and no net moment, has a gap that is 0.07 eV wider."]}, "run_times": {"this_property": ["r²SCAN+U+rVV10 single point with electric field gradients (40 atoms, 128 k-points, spin-polarised): 61 s on 16 vCPUs (AMD EPYC).", "r²SCAN+U+rVV10 single point (40 atoms, 128 k-points, spin-polarised): 64 s on 16 vCPUs (AMD EPYC).", "Together these used 33 vCPU-minutes."]}}